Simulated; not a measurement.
{"formula": "SnP2S6", "space_group": "R3", "property": "Pockels effect", "method": {"name": "r²SCAN perturbation theory for χ⁽²⁾, the Raman tensors and the Born charges, and r²SCAN+rVV10 finite displacements for the vibrations at Γ, in a clamped cell at 0 K and at low optical frequency", "program": "The DFT code, with our own scripts for combining those by Veithen, Gonze and Ghosez's formula", "known_error": "In our tests on ten bulk crystals with gaps over 1.5 eV in r²SCAN, a main entry was typically 16% from the measured one and 0.6 to 1.3 times it, but three or four times off against films of AlN and GaN, and other entries were rougher."}, "notes": ["r is in Voigt's notation, with x along a and z along c. Symmetry gives the entries that aren't listed, and all change sign in the inverted crystal.", "Each largest value is over all polarisations of the light and directions of the field. The field's sense, which isn't given, is the one that makes r positive, and its parts' signs follow that.", "A field E changes the refractive index n by −n³rE/2.", "Where a cation has a lone pair, as Pb, Bi and Sn can, r²SCAN can greatly overstate the polar distortion, as it did in PbTiO₃ and Sn₂P₂S₆.", "The values leave out spin–orbit coupling.", "The remaining notes are on the crystal's structure and ground state.", "The gap in r²SCAN+rVV10 is typically 20 to 30% too narrow, by our tests."], "structure": {"cell": {"a": 6.017, "c": 19.484}, "sites": [["Sn", "3a", 0, 0, 0], ["P", "3a", 0, 0, 0.2757], ["P", "3a", 0, 0, 0.3896], ["S", "9b", 0.0122, 0.3393, 0.0845], ["S", "9b", 0.0132, 0.676, 0.9148]], "relaxed_in": "r²SCAN+rVV10", "starting_structure": "a calculated one from the Materials Project"}, "values": {"largest_r_pm_per_V": 3.17, "largest_n3r_pm_per_V": 33.9, "largest_n3r_over_the_permittivity_along_the_field_pm_per_V": 6.1, "of_the_largest_r": {"light_polarised": "along c", "field": "along c", "electrons_part_pm_per_V": 2.75, "ions_part_pm_per_V": 0.42, "clamped_permittivity_along_the_field": 5.27, "vibrations_that_give_most": [{"frequency_cm-1": 262, "part_pm_per_V": 0.29, "kinetic_energy": "94% on S"}, {"frequency_cm-1": 143, "part_pm_per_V": 0.1, "kinetic_energy": "99% on S"}]}, "of_the_largest_n3r": {"light_polarised": "along a", "field": "at θ = 89° from z and φ = −87° from x", "refractive_index": 2.642, "r_pm_per_V": 1.84, "electrons_part_pm_per_V": 2.09, "ions_part_pm_per_V": -0.25, "vibrations_that_give_most": [{"frequency_cm-1": 285, "part_pm_per_V": 0.35, "kinetic_energy": "88% on S"}, {"frequency_cm-1": 131, "part_pm_per_V": -0.23, "kinetic_energy": "66% on S and 33% on Sn"}]}, "r_pm_per_V": {"r33": 3.17, "r22": -1.83, "r11": -0.11, "r51": 0.05, "r13": -0.05, "r41": 0.02}, "electrons_parts_pm_per_V": {"r33": 2.75, "r22": -2.08, "r11": -0.12, "r51": -0.09, "r13": -0.06, "r41": 0.0}, "ions_parts_pm_per_V": {"r33": 0.42, "r22": 0.25, "r11": 0.01, "r51": 0.14, "r13": 0.01, "r41": 0.02}, "refractive_indices_for_light_polarised": {"across c": 2.642, "along c": 2.165}}, "ground_state": {"method": "r²SCAN+rVV10", "program": "dft", "energy_above_hull_meV_per_atom": 0, "magnetic_order": "none"}, "notes_on_the_results": {"notes": ["The electrons' response keeps r²SCAN's own gap, which is about 1.7 eV on its k-mesh, though a mesh can miss the band edges. The cell is clamped, as above its acoustic resonances, so the part that a piezoelectric strain adds is left out.", "The ratio of n³r to the clamped permittivity along the field is largest for about the same light and field as r."]}, "run_times": {"this_property": ["r²SCAN DFPT Raman tensors and χ⁽²⁾ with their ground state (9 atoms, 4×4×4 k-mesh, 5×5×5 k-mesh for the density and further k-points of its own for the field's response): 78 s on 16 vCPUs (AMD EPYC).", "r²SCAN+rVV10 finite-difference Γ-point phonons with their ground state (9 atoms, 81 k-points): 42 s on 16 vCPUs (AMD EPYC).", "r²SCAN DFPT permittivity and Born charges with their ground state (9 atoms, 81 k-points, further k-points of its own for the field's response): 18 s on 4 vCPUs (AMD EPYC 9R45).", "Together these used 33 vCPU-minutes."]}}